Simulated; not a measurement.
{"formula": "MoSbOF9", "space_group": "P2_1/c", "property": "electric field gradients and quadrupole couplings", "method": {"name": "r²SCAN+rVV10", "program": "dft", "known_error": "In our tests on 74 crystals, 83 quadrupole couplings of various elements lay typically 10% from the measured ones, and within 25% four times in five, though small ones can be far off."}, "notes": ["The gradients are for atoms at rest. Vzz is the tensor's principal value of largest size. A coupling is the size of eQVzz/h, for the isotope's tabulated quadrupole moment Q (Stone, IAEA, INDC(NDS)-0833, 2021). A site's number counts its element's sites in the structure's order.", "Spin–orbit coupling is left out, which can move the gradients at and beside Sb. In our tests it moved some heavy elements' by next to nothing, and Bi's in Bi₂Se₃ by over half.", "The remaining notes are on the crystal's structure and ground state.", "In a wide-gap oxide of Ti, V, Nb, Ta, Mo or W, the gap in r²SCAN+rVV10 is typically 0 to 15% below the measured edge of absorption, by our tests."], "caution": "Some of these results are doubtful; see the notes after them.", "structure": {"cell": {"a": 7.143, "b": 10.259, "c": 11.451, "beta": 126.07}, "sites": [["Mo", "4e", 0.0021, 0.1828, 0.1536], ["Sb", "4e", 0.4014, 0.0181, 0.6844], ["O", "4e", 0.2589, 0.7467, 0.4417], ["F", "4e", 0.0498, 0.5199, 0.3125], ["F", "4e", 0.0346, 0.1377, 0.0123], ["F", "4e", 0.1308, 0.2531, 0.3311], ["F", "4e", 0.1662, 0.1502, 0.6461], ["F", "4e", 0.1869, 0.6109, 0.145], ["F", "4e", 0.2806, 0.0227, 0.489], ["F", "4e", 0.3763, 0.1128, 0.2815], ["F", "4e", 0.3963, 0.6541, 0.7766], ["F", "4e", 0.4835, 0.5154, 0.6207]], "relaxed_in": "r²SCAN+rVV10", "starting_structure": "a measured one from the Crystallography Open Database"}, "values": {"sites": {"Mo": {"Vzz_1e21_V_per_m2": -11.9, "asymmetry": 0.95, "isotope": "95Mo", "quadrupole_coupling_size_MHz": 6.35, "highest_NQR_line_MHz": 1.69}, "Sb": {"Vzz_1e21_V_per_m2": 21.9, "asymmetry": 0.03, "Vzz_axis": "towards a neighbouring F", "isotope": "121Sb", "quadrupole_coupling_size_MHz": 287, "highest_NQR_line_MHz": 86.1}, "O": {"Vzz_1e21_V_per_m2": 4.15, "asymmetry": 0.89, "isotope": "17O", "quadrupole_coupling_size_MHz": 2.57, "highest_NQR_line_MHz": 0.691}, "F1": {"Vzz_1e21_V_per_m2": 7.53, "asymmetry": 0.71}, "F2": {"Vzz_1e21_V_per_m2": 8.76, "asymmetry": 0.58}, "F3": {"Vzz_1e21_V_per_m2": 8.79, "asymmetry": 0.58}, "F4": {"Vzz_1e21_V_per_m2": 17.4, "asymmetry": 0.13}, "F5": {"Vzz_1e21_V_per_m2": 16.9, "asymmetry": 0.03}, "F6": {"Vzz_1e21_V_per_m2": 17.3, "asymmetry": 0.04}, "F7": {"Vzz_1e21_V_per_m2": 15.5, "asymmetry": 0.14}, "F8": {"Vzz_1e21_V_per_m2": 16.9, "asymmetry": 0.11}, "F9": {"Vzz_1e21_V_per_m2": 16.8, "asymmetry": 0.05}}}, "ground_state": {"method": "r²SCAN+rVV10", "program": "dft", "energy_above_hull_meV_per_atom": 0, "magnetic_order": "none"}, "notes_on_the_results": {"notes": ["Among the atoms of Sb, Vzz lies along 2 different directions.", "By Löwdin's projections, Sb's p orbital along the axis of Vzz holds 0.48 electrons, and the two across it 0.48 each on average. These counts move charge from anions to cations, so they compare only between sites with like neighbours, and to about 0.03 electron. In our tests an imbalance of under 0.2 electron followed the gradient poorly.", "Where the asymmetry is near 1, Vzz's sign and axis say little.", "The remaining notes are on the crystal's structure and ground state.", "Its volume ends 9% smaller than in the measured structure from which it began. The calculation leaves out thermal and zero-point expansion."]}, "run_times": {"this_property": ["r²SCAN+rVV10 single point with electric field gradients (48 atoms, 72 k-points): 34 s on 16 vCPUs (AMD EPYC).", "r²SCAN+rVV10 single point (48 atoms, 72 k-points): 55 s on 16 vCPUs (AMD EPYC).", "Together these used 24 vCPU-minutes."]}}